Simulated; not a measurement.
{"material": "amorphous Y₆₂Ta₃₂Al₆ oxide", "family": "amorphous high-κ oxides", "design": {"base": "Y", "second": "Ta", "second_percent": 32, "third": "Al", "third_percent": 6, "fourth": null, "fourth_percent": 0, "nitrogen": 0}, "nominal_atomic_percent": {"Al": 2.13, "O": 64.54, "Ta": 11.35, "Y": 21.99}, "method": "The learned potential PET-MAD-S 1.6 cooled 6 melts of about 100 atoms (starting temperature 4300 to 4400 K) at 94 to 98 K/ps, with its pressure corrected to DFT's, to 45% of their starting temperature, and then to 300 K in a few ps. r²SCAN+rVV10 then relaxed each glass's atoms and volume at 0 K. Springs kept the hot anions from pairing. So fast a quench leaves more disorder than a real glass has, and the composition may really crystallise or unmix. VASP then calculated the cells in r²SCAN+rVV10 at one k-point, without spin. A cell counts as relaxed if no force is over 0.15 eV/Å. A learned potential proposes how the ions follow a strain or a field, and directions in which it slides are pinned. That can leave one cell's modulus a fifth too high. The moduli are Voigt's averages, an upper bound. Neighbours are counted within 1.32 times the cation's usual distance to its three nearest anions, and their means are over the cations. The mean bond length averages each kind of bond's median. The formation energy is from the elements' crystals and molecules, whose runs had their own cutoff and k-meshes, with no correction. The electrons' responses are plain r²SCAN's. The spectrum is of independent electrons on a finer mesh, with the empty bands raised by HSE06's shift. Tauc's line is fitted where α is 30,000 to 200,000 per cm, and no gap is given where it ends well below the cells' lowest transitions. The index is at 633 nm, from ε∞ in a finite field, with that spectrum's dispersion.", "check_against_measurements": {"summary": "Against measurements on dense films and bulk glasses of oxides and oxynitrides, this method's mean error, and its root-mean-square error in a change, were: density 1% low and 5% (45 cases); Young's modulus 18% low and 21% (29 cases); index 1% high and 3% (34 cases); dielectric constant κ 3% low and 37% (76 cases); Tauc gap 13% low and 23% (31 cases, and 1 with no value). Over amorphous materials of all sorts, they were 1% high and 2% for 50 bond lengths, and 1% high and 13% for 53 coordination numbers. No formation energy or thermal conductivity was compared.", "properties": {"density": {"bar": "met", "least_change_taken_as_resolved": "12%"}, "Young's modulus": {"bar": "missed, with an error in a change of 21% (23% among films), against a bar of 11% and 64% for predicting no change", "least_change_taken_as_resolved": "26%"}, "refractive index": {"bar": "missed, with an error in a change of 4.1% among films, against a bar of 3.5% and 19% for predicting no change", "least_change_taken_as_resolved": "7%"}, "dielectric constant κ": {"bar": "missed, with an error in a change of 37% (45% among films), against a bar of 15% and 90% for predicting no change", "least_change_taken_as_resolved": "57%"}, "Tauc gap": {"bar": "missed, with an error in a change of 23%, against a bar of 9% and 39% for predicting no change", "least_change_taken_as_resolved": "26%"}, "mean bond length": {"bar": "missed, with an error in a change of 2.7% among films, against a bar of 2% and 22% for predicting no change", "least_change_taken_as_resolved": "4%"}, "mean coordination number": {"bar": "missed, with an error in a change of 13% (15% among films), against a bar of 10% and 69% for predicting no change", "least_change_taken_as_resolved": "17%"}}}, "density_g_per_cm3": {"mean": 6.363, "standard_error": 0.049, "cells": 6}, "youngs_modulus_gpa": {"mean": 118.223, "standard_error": 4.593, "cells": 6}, "refractive_index": {"mean": 2.032, "standard_error": 0.007, "cells": 4}, "static_dielectric_constant": {"mean": 18.189, "standard_error": 0.383, "cells": 4}, "tauc_gap_ev": {"mean": 5.149, "standard_error": 0.02, "cells": 4}, "mean_coordination": {"mean": 6.401, "standard_error": 0.04, "cells": 6}, "mean_bond_length_angstrom": {"mean": 2.2, "standard_error": 0.006, "cells": 6}, "formation_energy_ev_per_atom": {"mean": -3.574, "standard_error": 0.005, "cells": 6}, "reuss_lower_bound_on_youngs_modulus_gpa": 109.673, "neighbours": {"Al": {"O": {"number": 4.615, "median_distance_angstrom": 1.798}}, "O": {"Al": {"number": 0.155, "median_distance_angstrom": 1.798}, "Ta": {"number": 1.028, "median_distance_angstrom": 1.98}, "Y": {"number": 2.332, "median_distance_angstrom": 2.323}}, "Ta": {"O": {"number": 5.838, "median_distance_angstrom": 1.98}}, "Y": {"O": {"number": 6.87, "median_distance_angstrom": 2.323}}}, "spectrum": {"note": "Near and below the gap it includes the defect states that so fast a quench leaves.", "photon_energy_ev": [4.1, 4.6, 5.1, 5.6, 6.1, 6.6, 7.1, 7.6, 8.1], "epsilon_2": [0.0, 0.001, 0.02, 0.354, 1.41, 2.686, 3.685, 4.19, 4.455]}, "notes_on_the_results": {"remarks": ["HSE06's highest filled and lowest empty levels at Γ, which may be a defect's, lie 4.72, 5.20, 4.93, 5.05 eV apart in the cells. It puts the six levels on each side of the gap 1.09 eV further apart, on average, than r²SCAN does.", "Tauc's line is fitted to the cells' mean r²SCAN spectrum of independent electrons, raised by that much, where α is 30,000 to 200,000 cm⁻¹. α first reaches 10,000 cm⁻¹ at 5.35 eV and 100,000 cm⁻¹ at 5.90 eV.", "The cells' own indices are 2.048, 2.036, 2.020, 2.022, and those cells' mean density is 6.406 g/cm³."]}, "run_times": ["melt and quench on the learned potential PET-MAD-S 1.6 (with VASP's single points, to correct its pressure), 6 runs (96 to 102 atoms): 8,175 to 9,013 s each on 4 vCPUs (AMD EPYC).", "r²SCAN+rVV10 relaxation in VASP, 6 runs (96 to 102 atoms): 281 to 2,901 s each on 16 vCPUs (AMD EPYC, Intel Xeon).", "r²SCAN response to a field in VASP, 4 runs (96 to 102 atoms): 1,045 to 1,536 s each on 16 vCPUs (AMD EPYC, Intel Xeon).", "r²SCAN+rVV10 force constants in VASP, 4 runs (96 to 102 atoms): 455 to 804 s each on 16 vCPUs (AMD EPYC, Intel Xeon).", "r²SCAN+rVV10 elastic constants in VASP, 6 runs (96 to 102 atoms): 1,010 to 1,914 s each on 16 vCPUs (AMD EPYC).", "HSE06 levels in VASP, 4 runs (96 to 102 atoms): 233 to 530 s each on 16 vCPUs (AMD EPYC).", "r²SCAN optical spectrum in VASP, 4 runs (96 to 102 atoms): 833 to 900 s each on 16 vCPUs (AMD EPYC, Intel Xeon)."]}